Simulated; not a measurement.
{"formula": "Li2NpO4", "space_group": "Pnma", "property": "Bader charges", "method": {"name": "r²SCAN+U (U = 1 eV on Np), with Bader's analysis of the density", "program": "our DFT code", "known_error": "In our tests on over 100 crystals, our DFT code's and VASP's mean charges of an element differed by 0.01 e in the median, and by about 0.3 e at most, in perchlorates, where our DFT code's match a calculation with all the electrons."}, "notes": ["Sites are numbered by element in the order of the structure's list, and are given only where an element's atoms differ by 0.05 e or more.", "A Bader charge is not an oxidation state: in a salt it's usually smaller, and in an alloy it also counts how the atoms share the space.", "Our own script averages the atoms' charges, and gives any maximum of the density on a bond between two like atoms of a non-metal or metalloid to those atoms.", "The values leave out spin–orbit coupling.", "The remaining notes are on the crystal's structure and ground state.", "The ground state's moments on neptunium are the spins alone, without the orbital moments that spin–orbit coupling brings. The real moments on neptunium, and their order, may be quite different, or they may vanish.", "With spin–orbit coupling a gap in r²SCAN+U is usually too narrow, so it needn't be nearer the real one than the gap without.", "r²SCAN+U can choose the wrong magnetic order, or give one to a crystal that really has none."], "structure": {"cell": {"a": 10.422, "b": 6.024, "c": 5.097}, "sites": [["Li", "4a", 0, 0, 0], ["Li", "4c", 0.0756, 0.25, 0.4586], ["Np", "4c", 0.2609, 0.25, 0.0121], ["O", "4c", 0.1029, 0.25, 0.8244], ["O", "4c", 0.4117, 0.25, 0.2163], ["O", "8d", 0.1633, 0.0127, 0.2647]], "relaxed_in": "r²SCAN+U (U = 1 eV on Np)", "starting_structure": "a guess, made by putting other elements into another crystal's structure, and relaxing or resizing it with learned potentials"}, "values": {"mean_charges_e": {"Li": 0.9, "Np": 2.85, "O": -1.16}, "charges_of_unlike_sites_e": {"O1": -1.14, "O2": -1.1, "O3": -1.21}, "mean_basin_volumes_Å3": {"Li": 3.1, "Np": 14.1, "O": 14.9}}, "ground_state": {"method": "r²SCAN+U", "program": "our DFT code", "energy_above_hull_meV_per_atom": 0, "magnetic_order": "antiferromagnetic"}, "run_times": {"this_property": ["Our DFT code, r²SCAN+U single point with Bader charges (28 atoms, 120 k-points, spin-polarised): 94 s on 16 vCPUs (Intel Xeon)."]}}